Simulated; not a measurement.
{"formula": "La2Au3In", "space_group": "Fmmm", "property": "electric field gradients and quadrupole couplings", "method": {"name": "r²SCAN", "program": "dft", "known_error": "These runs use's own PAW data, which differ from the ground state's."}, "notes": ["The gradients are for atoms at rest. Vzz is the tensor's principal value of largest size. A coupling is the size of eQVzz/h, for the isotope's tabulated quadrupole moment Q (Stone, IAEA, INDC(NDS)-0833, 2021). A site's number counts its element's sites in the structure's order.", "Spin–orbit coupling is left out, which can move the gradients at and beside Au and In. In our tests it moved some heavy elements' by next to nothing, and Bi's in Bi₂Se₃ by over half."], "caution": "Some of these results are doubtful; see the notes after them.", "values": {"sites": {"La1": {"Vzz_1e21_V_per_m2": 5.67, "asymmetry": 0.04, "isotope": "139La", "quadrupole_coupling_size_MHz": 28.2, "highest_NQR_line_MHz": 6.05}, "La2": {"Vzz_1e21_V_per_m2": 6.62, "asymmetry": 0.16, "isotope": "139La", "quadrupole_coupling_size_MHz": 33.0, "highest_NQR_line_MHz": 7.04}, "Au1": {"Vzz_1e21_V_per_m2": 30.7, "asymmetry": 0.18, "Vzz_axis": "along a", "isotope": "197Au", "quadrupole_coupling_size_MHz": 406, "highest_NQR_line_MHz": 204}, "Au2": {"Vzz_1e21_V_per_m2": 42.3, "asymmetry": 0.17, "Vzz_axis": "along a", "isotope": "197Au", "quadrupole_coupling_size_MHz": 560, "highest_NQR_line_MHz": 281}, "In": {"Vzz_1e21_V_per_m2": 21.0, "asymmetry": 0.12, "isotope": "115In", "quadrupole_coupling_size_MHz": 393, "highest_NQR_line_MHz": 65.4}}}, "structure": {"cell": {"a": 7.405, "b": 9.637, "c": 16.72}, "sites": [["La", "8f", 0.25, 0.25, 0.25], ["La", "8g", 0.2379, 0, 0], ["Au", "8i", 0, 0, 0.1685], ["Au", "16m", 0, 0.2471, 0.4164], ["In", "8i", 0, 0, 0.3342]], "relaxed_in": "r²SCAN", "starting_structure": "a calculated one from the Alexandria database"}, "ground_state": {"method": "r²SCAN", "program": "dft", "energy_above_hull_meV_per_atom": 41, "magnetic_order": "none"}, "notes_on_the_results": {"notes": ["By Löwdin's projections in the DFT code, Au1's d orbitals hold 9.61 electrons, and dxy + dx²−y² − (dxz + dyz)/2 − dz² is −0.02, with z along the axis of Vzz; Au2's d orbitals hold 9.63 electrons, and dxy + dx²−y² − (dxz + dyz)/2 − dz² is −0.04, with z along the axis of Vzz. These counts move charge from anions to cations, so they compare only between sites with like neighbours, and to about 0.03 electron. A positive imbalance makes Vzz more positive, but uneven p orbitals, which aren't counted, often outweigh it.", "The gradient at Au1 and Au2 is less sure than the known error says. Those of linear gold(I) were 11 to 38% too small, and those of square-planar gold(III) up to 1.9 mm/s off, most of all where the measured one is near zero.", "At La1, La2 and In, a coarser mesh of k-points may change the gradient by up to a quarter, or by 0.04 × 10²¹ V/m² where it is small."]}, "run_times": {"this_property": ["r²SCAN single point with electric field gradients (12 atoms, 720 k-points): 84 s on 4 vCPUs (Intel Xeon).", "r²SCAN single point with electric field gradients on a coarser k-mesh as a check (12 atoms, 300 k-points): 42 s on 4 vCPUs (Intel Xeon).", "r²SCAN single point (12 atoms, 300 k-points): 29 s on 16 vCPUs (Intel Xeon).", "Together these used 16 vCPU-minutes."]}}